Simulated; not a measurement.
{"material": "ScPt on ZnSe(110)", "family": "metallic compounds on III–V and II–VI semiconductors", "design": {"semiconductor": "ZnSe", "face": "(110)", "contact": "ScPt"}, "name": "ScPt on ZnSe(110)", "semiconductor": "ZnSe", "semiconductor_face": "(110)", "contact": "ScPt", "contact_structure": "relaxed from COD 1523662", "contact_space_group": "Pm-3m", "spin": "none, so any magnetic order is left out", "terminating_element": null, "segregated_element": null, "method": "Periodic cells of alternating semiconductor and contact, each with two interfaces and its own orientation of the contact, which takes the strain. The learned potential PET-MAD chose each cell's endings and arrangement. Our DFT code then relaxed all but the semiconductor's middle in r²SCAN (PAW, 480 eV). A barrier joins r²SCAN's Fermi level to the bulk's HSE06 band edges through the electrostatic potential in that middle, with spin–orbit coupling in the valence edge. It and the interface energy are means of the cell's two interfaces. The interface energy is against the bulk semiconductor and the strained contact, whose strain energy is the learned potential's, at the chemical potentials given, which are in the middle of any range that is left free, and against the pure element for any added atoms. That with no reservoir has each cell at the potentials that favour it least, of those that the two crystals allow. A relaxation has settled once its forces are under 0.12 eV/Å and the next step promises under 0.03 eV, or once they are under 0.35 eV/Å and two steps have gained under 0.03 eV.", "check_against_measurements": {"summary": "This method failed its comparison with measurements on such contacts. Against 47 published barriers of cleanly laid contacts on III–V crystals, nearly all pure metals and two on an antimony-covered face, it was 0.30 eV off (root mean square), and 0.19 eV too low on average. The difference between two contacts on one crystal was 0.22 eV off, which is worse than the 0.17 eV of predicting none, though the difference between two semiconductors under one metal did beat that. These compounds, the ordered alloys and interface energies are unchecked. So these values are this method's, and aren't known to be a real contact's.", "properties": {}}, "notes": ["every interface is clean and at 0 K; the search lets the outer 3 to 4 Å of each crystal mix, which for a reactive metal can take up most or all of the contact, as that may be only 11 Å thick", "the search is short and can miss the lowest arrangement, and the barriers have no image lowering or band bending", "the k-mesh is shifted to leave out the zone's centre, so states at a band's very edge aren't sampled; a negative barrier means that the Fermi level lies in the band, and its size is rough", "VASP supplied the band edges' small steps from the k-mesh to the true extrema, and the spin–orbit shift", "the comparison with measurements above has no II–VI crystal; in a separate one, electron barriers on ZnS, ZnTe and CdTe were nearly 0.4 eV too low"], "caution": "Some of these results are doubtful; see the notes after them.", "electron_barrier_eV": 0.95, "hole_barrier_eV": 1.34, "hse06_band_gap_eV": 2.29, "interface_energy_J_per_m2": -0.22, "interface_energy_with_no_reservoir_J_per_m2": 1.21, "values_are": "means over the cells", "cells_without_a_result": 0, "barrier_standard_error_eV": 0.33, "barrier_standard_error_is": "from the difference between a cell's two interfaces", "chemical_potentials_against_the_elements_eV": {"Zn": -0.85, "Se": -0.85, "Sc": -1.32, "Pt": -1.32}, "cells": [{"contact_face": "(100)", "contact_strains_percent": [5.7, -0.4], "area_angstrom2": 68.1, "formula": "Pt24Sc30Se40Zn33", "electron_barrier_eV": 1.13, "hole_barrier_eV": 1.17, "interface_energy_J_per_m2": -0.26, "rough_electron_barriers_at_the_semiconductors_upper_and_lower_faces_from_the_field_in_its_middle_eV": [1.67, 0.58], "k_mesh": [4, 4, 1], "largest_force_eV_per_angstrom": 0.109, "relaxation_settled": true, "thickest_mixed_layer_angstrom": 0.0, "contact_atoms": 54, "contact_atoms_over_3.6_angstrom_from_the_semiconductors": 39, "structure_from_the_learned_potential": {"lattice_angstrom": [[4.007, 5.667, 0.0], [-8.015, 5.667, 0.0], [-4.061, 1.828, 39.941]], "species": ["Sc", "Sc", "Sc", "Sc", "Sc", "Sc", "Pt", "Pt", "Pt", "Pt", "Pt", "Pt", "Sc", "Sc", "Sc", "Sc", "Sc", "Sc", "Se", "Se", "Se", "Se", "Se", "Se", "Zn", "Zn", "Zn", "Zn", "Zn", "Zn", "Se", "Se", "Se", "Se", "Se", "Se", "Zn", "Zn", "Zn", "Se", "Se", "Se", "Zn", "Zn", "Zn", "Se", "Se", "Se", "Zn", "Zn", "Zn", "Se", "Se", "Se", "Zn", "Zn", "Zn", "Se", "Se", "Se", "Zn", "Zn", "Zn", "Se", "Se", "Se", "Zn", "Zn", "Zn", "Se", "Se", "Se", "Zn", "Zn", "Zn", "Se", "Se", "Se", "Zn", "Zn", "Zn", "Zn", "Zn", "Zn", "Se", "Se", "Se", "Se", "Se", "Se", "Se", "Sc", "Sc", "Sc", "Sc", "Sc", "Sc", "Pt", "Pt", "Pt", "Pt", "Pt", "Pt", "Sc", "Sc", "Sc", "Sc", "Sc", "Sc", "Pt", "Pt", "Pt", "Pt", "Pt", "Pt", "Sc", "Sc", "Sc", "Sc", "Sc", "Sc", "Pt", "Pt", "Pt", "Pt", "Pt", "Pt"], "cartesian_positions_angstrom": [[2.146, 3.803, -16.77], [-3.173, 7.583, -16.718], [-5.222, 4.831, -16.576], [-2.548, 3.102, -16.467], [0.045, 0.841, -16.302], [-0.369, 5.806, -16.09], [0.018, 3.251, -15.202], [-3.549, 9.629, -15.244], [-3.102, 5.664, -15.036], [-1.068, 8.114, -14.799], [-5.579, 7.344, -14.735], [1.837, 7.099, -14.399], [2.123, 4.542, -13.743], [-5.398, 4.847, -13.548], [-1.901, 4.048, -13.46], [-3.382, 7.756, -13.219], [0.336, 1.677, -12.916], [0.086, 7.188, -12.398], [-3.74, 10.298, -12.074], [0.187, 4.375, -11.855], [-3.806, 4.093, -11.637], [-1.974, 7.127, -10.234], [-5.992, 7.185, -10.196], [2.006, 7.085, -10.106], [-3.956, 11.39, -9.849], [-4.015, 5.775, -9.848], [0.03, 5.659, -9.738], [-1.985, 8.469, -8.072], [-6.0, 8.442, -8.066], [-2.047, 2.776, -8.053], [-3.997, 9.871, -7.994], [-4.011, 4.244, -7.976], [-0.018, 4.158, -7.92], [-2.004, 7.084, -6.011], [-6.011, 7.084, -6.011], [-2.004, 1.417, -6.011], [-4.007, 5.667, -6.011], [-8.014, 5.667, -6.011], [0.0, 5.667, -6.011], [-4.007, 4.25, -4.007], [-4.007, 9.918, -4.007], [0.0, 4.25, -4.007], [-2.004, 8.501, -4.007], [-6.011, 8.501, -4.007], [-2.004, 2.834, -4.007], [-2.004, 7.084, -2.004], [-6.011, 7.084, -2.004], [-2.004, 1.417, -2.004], [-4.007, 5.667, -2.004], [-8.014, 5.667, -2.004], [0.0, 5.667, -2.004], [-4.007, 4.25, 0.0], [-4.007, 9.918, 0.0], [0.0, 4.25, 0.0], [-2.004, 8.501, 0.0], [-6.011, 8.501, 0.0], [-2.004, 2.834, 0.0], [-2.004, 7.084, 2.004], [-6.011, 7.084, 2.004], [-2.004, 1.417, 2.004], [-4.007, 5.667, 2.004], [-8.014, 5.667, 2.004], [0.0, 5.667, 2.004], [-4.007, 4.25, 4.007], [-4.007, 9.918, 4.007], [0.0, 4.25, 4.007], [-2.004, 8.501, 4.007], [-6.011, 8.501, 4.007], [-2.004, 2.834, 4.007], [-2.004, 7.084, 6.011], [-6.011, 7.084, 6.011], [-2.004, 1.417, 6.011], [-4.007, 5.667, 6.011], [-8.014, 5.667, 6.011], [0.0, 5.667, 6.011], [-4.039, 9.9, 7.991], [-3.986, 4.207, 7.979], [0.009, 4.255, 8.007], [-6.024, 8.462, 8.053], [-2.027, 8.498, 8.04], [-1.969, 2.8, 8.094], [-0.005, 5.966, 9.712], [-3.96, 5.836, 9.764], [-4.013, 11.411, 9.878], [-6.011, 7.072, 10.031], [-2.022, 7.234, 10.089], [2.054, 7.175, 10.193], [-3.846, 4.249, 11.964], [-4.003, 9.869, 12.181], [-0.094, 5.143, 12.124], [-6.466, 7.14, 13.1], [0.312, 7.537, 13.259], [3.256, 6.02, 13.974], [-5.713, 4.601, 13.69], [-2.191, 5.11, 13.833], [-4.18, 8.046, 14.089], [0.769, 3.784, 14.072], [-1.509, 2.732, 15.061], [-1.724, 7.75, 15.042], [0.712, 6.073, 15.62], [2.889, 4.14, 15.882], [-6.685, 7.126, 15.693], [-4.131, 5.6, 15.683], [0.299, 8.653, 16.683], [-2.524, 10.314, 16.875], [-1.728, 5.697, 16.96], [2.888, 6.588, 17.162], [-4.354, 7.643, 17.348], [0.6, 3.684, 17.192], [-1.728, 3.398, 18.715], [-6.711, 6.974, 18.62], [-4.263, 5.155, 18.701], [0.503, 6.178, 18.669], [-5.117, 9.894, 18.842], [-1.848, 8.076, 18.343], [2.808, 6.638, 20.215], [-2.622, 10.267, 20.136], [0.034, 8.485, 20.246], [0.645, 3.759, 20.236], [-4.586, 7.521, 20.476], [-1.956, 5.785, 20.112], [-1.768, 3.273, 21.828], [-6.916, 7.015, 21.692], [-4.299, 5.078, 21.745], [0.504, 6.158, 21.665], [-4.883, 9.982, 21.852], [-2.332, 8.177, 22.047]]}, "structure_relaxed_in_r2scan": {"lattice_angstrom": [[4.007, 5.667, 0.0], [-8.015, 5.667, 0.0], [-4.064, 1.839, 39.957]], "species": ["Sc", "Sc", "Sc", "Sc", "Sc", "Sc", "Pt", "Pt", "Pt", "Pt", "Pt", "Pt", "Sc", "Sc", "Sc", "Sc", "Sc", "Sc", "Se", "Se", "Se", "Se", "Se", "Se", "Zn", "Zn", "Zn", "Zn", "Zn", "Zn", "Se", "Se", "Se", "Se", "Se", "Se", "Zn", "Zn", "Zn", "Se", "Se", "Se", "Zn", "Zn", "Zn", "Se", "Se", "Se", "Zn", "Zn", "Zn", "Se", "Se", "Se", "Zn", "Zn", "Zn", "Se", "Se", "Se", "Zn", "Zn", "Zn", "Se", "Se", "Se", "Zn", "Zn", "Zn", "Se", "Se", "Se", "Zn", "Zn", "Zn", "Se", "Se", "Se", "Zn", "Zn", "Zn", "Zn", "Zn", "Zn", "Se", "Se", "Se", "Se", "Se", "Se", "Se", "Sc", "Sc", "Sc", "Sc", "Sc", "Sc", "Pt", "Pt", "Pt", "Pt", "Pt", "Pt", "Sc", "Sc", "Sc", "Sc", "Sc", "Sc", "Pt", "Pt", "Pt", "Pt", "Pt", "Pt", "Sc", "Sc", "Sc", "Sc", "Sc", "Sc", "Pt", "Pt", "Pt", "Pt", "Pt", "Pt"], "cartesian_positions_angstrom": [[2.147, 3.804, -16.814], [-3.172, 7.572, -16.738], [-5.241, 4.808, -16.58], [-2.517, 3.145, -16.466], [0.042, 0.824, -16.26], [-0.339, 5.833, -16.061], [0.032, 3.258, -15.219], [-3.582, 9.598, -15.26], [-3.139, 5.676, -15.039], [-1.061, 8.104, -14.808], [-5.581, 7.346, -14.778], [1.849, 7.105, -14.4], [2.113, 4.534, -13.775], [-5.43, 4.858, -13.56], [-1.891, 4.078, -13.471], [-3.395, 7.753, -13.242], [0.294, 1.663, -12.931], [0.118, 7.188, -12.418], [-3.757, 10.288, -12.069], [0.185, 4.386, -11.85], [-3.821, 4.102, -11.655], [-1.97, 7.138, -10.224], [-5.985, 7.182, -10.184], [2.013, 7.092, -10.096], [-3.948, 11.391, -9.851], [-4.004, 5.765, -9.854], [0.018, 5.678, -9.733], [-1.983, 8.463, -8.081], [-5.997, 8.442, -8.074], [-2.042, 2.784, -8.057], [-3.994, 9.872, -7.991], [-4.01, 4.242, -7.969], [-0.011, 4.168, -7.922], [-2.004, 7.084, -6.011], [-6.011, 7.084, -6.011], [-2.004, 1.417, -6.011], [-4.007, 5.667, -6.011], [-8.014, 5.667, -6.011], [0.0, 5.667, -6.011], [-4.007, 4.25, -4.007], [-4.007, 9.918, -4.007], [0.0, 4.25, -4.007], [-2.004, 8.501, -4.007], [-6.011, 8.501, -4.007], [-2.004, 2.834, -4.007], [-2.004, 7.084, -2.004], [-6.011, 7.084, -2.004], [-2.004, 1.417, -2.004], [-4.007, 5.667, -2.004], [-8.014, 5.667, -2.004], [0.0, 5.667, -2.004], [-4.007, 4.25, 0.0], [-4.007, 9.918, 0.0], [0.0, 4.25, 0.0], [-2.004, 8.501, 0.0], [-6.011, 8.501, 0.0], [-2.004, 2.834, 0.0], [-2.004, 7.084, 2.004], [-6.011, 7.084, 2.004], [-2.004, 1.417, 2.004], [-4.007, 5.667, 2.004], [-8.014, 5.667, 2.004], [0.0, 5.667, 2.004], [-4.007, 4.25, 4.007], [-4.007, 9.918, 4.007], [0.0, 4.25, 4.007], [-2.004, 8.501, 4.007], [-6.011, 8.501, 4.007], [-2.004, 2.834, 4.007], [-2.004, 7.084, 6.011], [-6.011, 7.084, 6.011], [-2.004, 1.417, 6.011], [-4.007, 5.667, 6.011], [-8.014, 5.667, 6.011], [0.0, 5.667, 6.011], [-4.038, 9.894, 7.989], [-3.986, 4.2, 7.963], [0.014, 4.23, 7.991], [-6.016, 8.449, 8.058], [-2.024, 8.497, 8.042], [-1.977, 2.791, 8.109], [-0.011, 5.938, 9.706], [-3.956, 5.825, 9.763], [-4.002, 11.417, 9.88], [-6.0, 7.074, 10.036], [-2.018, 7.223, 10.072], [2.046, 7.163, 10.214], [-3.804, 4.233, 11.926], [-3.984, 9.847, 12.198], [-0.132, 5.044, 12.096], [-6.423, 7.114, 13.144], [0.325, 7.47, 13.136], [3.311, 5.997, 13.998], [-5.669, 4.563, 13.64], [-2.193, 5.065, 13.844], [-4.132, 8.059, 14.131], [0.782, 3.783, 14.073], [-1.489, 2.696, 15.054], [-1.644, 7.73, 14.965], [0.726, 6.086, 15.574], [2.904, 4.146, 15.912], [-6.653, 7.155, 15.753], [-4.126, 5.616, 15.69], [0.311, 8.694, 16.611], [-2.498, 10.361, 16.865], [-1.712, 5.73, 16.932], [2.887, 6.581, 17.153], [-4.312, 7.669, 17.396], [0.584, 3.686, 17.169], [-1.78, 3.42, 18.692], [-6.719, 7.033, 18.651], [-4.288, 5.177, 18.732], [0.487, 6.2, 18.653], [-5.174, 9.86, 18.883], [-1.761, 8.128, 18.293], [2.745, 6.626, 20.193], [-2.664, 10.266, 20.106], [0.004, 8.501, 20.264], [0.576, 3.795, 20.226], [-4.651, 7.539, 20.54], [-1.986, 5.826, 20.074], [-1.807, 3.226, 21.849], [-7.031, 7.016, 21.646], [-4.312, 5.074, 21.751], [0.49, 6.19, 21.676], [-4.854, 9.999, 21.904], [-2.348, 8.248, 22.07]]}}, {"contact_face": "(110)", "contact_strains_percent": [-0.4, -0.4], "area_angstrom2": 45.4, "formula": "Pt17Sc19Se27Zn22", "electron_barrier_eV": 0.77, "hole_barrier_eV": 1.52, "interface_energy_J_per_m2": -0.17, "rough_electron_barriers_at_the_semiconductors_upper_and_lower_faces_from_the_field_in_its_middle_eV": [1.13, 0.42], "k_mesh": [6, 4, 1], "largest_force_eV_per_angstrom": 0.095, "relaxation_settled": true, "thickest_mixed_layer_angstrom": 0.8, "contact_atoms": 36, "contact_atoms_over_3.6_angstrom_from_the_semiconductors": 21, "structure_from_the_learned_potential": {"lattice_angstrom": [[0.0, 5.667, 0.0], [-8.015, 0.0, 0.0], [-0.661, 0.424, 39.529]], "species": ["Sc", "Sc", "Sc", "Pt", "Pt", "Pt", "Pt", "Pt", "Pt", "Sc", "Sc", "Sc", "Se", "Sc", "Se", "Se", "Zn", "Se", "Zn", "Zn", "Zn", "Se", "Se", "Se", "Se", "Zn", "Zn", "Se", "Se", "Zn", "Zn", "Se", "Se", "Zn", "Zn", "Se", "Se", "Zn", "Zn", "Se", "Se", "Zn", "Zn", "Se", "Se", "Zn", "Zn", "Se", "Se", "Zn", "Zn", "Se", "Se", "Zn", "Zn", "Zn", "Zn", "Se", "Se", "Se", "Se", "Sc", "Sc", "Sc", "Se", "Pt", "Pt", "Pt", "Pt", "Sc", "Sc", "Sc", "Pt", "Sc", "Pt", "Sc", "Pt", "Sc", "Pt", "Sc", "Pt", "Sc", "Pt", "Sc", "Pt"], "cartesian_positions_angstrom": [[-4.177, 2.037, -16.556], [-6.772, 0.357, -16.536], [-1.476, 4.034, -16.492], [-1.36, 1.256, -16.424], [-4.23, 4.825, -16.384], [-6.836, 3.213, -16.315], [-0.176, 5.329, -14.402], [-3.043, 2.835, -14.38], [-5.539, 1.429, -14.298], [-2.79, 5.742, -14.202], [-0.274, 2.339, -13.958], [-5.609, 4.272, -13.898], [-7.708, 4.239, -12.151], [-4.147, 1.895, -11.937], [-3.754, 4.593, -11.918], [-2.031, 1.484, -10.139], [-0.018, 5.658, -10.154], [-5.993, 1.455, -10.05], [-3.991, 5.699, -9.676], [-1.945, 2.793, -8.04], [-6.063, 2.827, -8.003], [-0.008, 4.296, -8.088], [-3.996, 4.145, -7.913], [-6.011, 1.417, -6.011], [-2.004, 1.417, -6.011], [-4.007, 0.0, -6.011], [0.0, 0.0, -6.011], [-4.007, 4.25, -4.007], [0.0, 4.25, -4.007], [-2.004, 2.834, -4.007], [-6.011, 2.834, -4.007], [-2.004, 1.417, -2.004], [-6.011, 1.417, -2.004], [0.0, 0.0, -2.004], [-4.007, 0.0, -2.004], [0.0, 4.25, 0.0], [-4.007, 4.25, 0.0], [-6.011, 2.834, 0.0], [-2.004, 2.834, 0.0], [-6.011, 1.417, 2.004], [-2.004, 1.417, 2.004], [-4.007, 0.0, 2.004], [0.0, 0.0, 2.004], [-4.007, 4.25, 4.007], [0.0, 4.25, 4.007], [-2.004, 2.834, 4.007], [-6.011, 2.834, 4.007], [-2.004, 1.417, 6.011], [-6.011, 1.417, 6.011], [0.0, 0.0, 6.011], [-4.007, 0.0, 6.011], [-4.012, 4.207, 7.974], [-8.009, 4.245, 8.014], [-1.986, 2.79, 8.036], [-6.022, 2.821, 8.053], [-3.956, 5.807, 9.76], [-0.088, 5.768, 9.899], [-2.03, 1.518, 10.08], [-6.021, 1.443, 10.166], [-4.114, 4.387, 11.867], [-0.278, 4.225, 11.946], [-5.039, 2.086, 12.663], [-2.254, 4.166, 13.722], [-7.663, 0.442, 13.7], [-2.315, 1.46, 13.642], [-7.217, 3.127, 13.952], [-5.052, 5.389, 13.947], [-6.222, 1.337, 15.951], [-0.668, 5.06, 16.037], [-3.543, 0.795, 15.977], [-0.818, 2.311, 16.053], [-6.016, 4.174, 16.097], [-3.275, 3.698, 16.334], [-4.779, 2.577, 18.394], [-4.69, 5.523, 18.376], [-2.057, 4.489, 18.493], [-2.139, 1.632, 18.445], [-7.406, 0.486, 18.321], [-7.509, 3.225, 18.334], [-3.459, 0.598, 20.775], [-3.485, 3.371, 20.766], [-0.766, 2.605, 20.738], [-0.744, 5.504, 20.787], [-6.14, 4.392, 20.705], [-6.126, 1.537, 20.557]]}, "structure_relaxed_in_r2scan": {"lattice_angstrom": [[0.0, 5.667, 0.0], [-8.015, 0.0, 0.0], [-0.592, 0.23, 39.485]], "species": ["Sc", "Sc", "Sc", "Pt", "Pt", "Pt", "Pt", "Pt", "Pt", "Sc", "Sc", "Sc", "Se", "Sc", "Se", "Se", "Zn", "Se", "Zn", "Zn", "Zn", "Se", "Se", "Se", "Se", "Zn", "Zn", "Se", "Se", "Zn", "Zn", "Se", "Se", "Zn", "Zn", "Se", "Se", "Zn", "Zn", "Se", "Se", "Zn", "Zn", "Se", "Se", "Zn", "Zn", "Se", "Se", "Zn", "Zn", "Se", "Se", "Zn", "Zn", "Zn", "Zn", "Se", "Se", "Se", "Se", "Sc", "Sc", "Sc", "Se", "Pt", "Pt", "Pt", "Pt", "Sc", "Sc", "Sc", "Pt", "Sc", "Pt", "Sc", "Pt", "Sc", "Pt", "Sc", "Pt", "Sc", "Pt", "Sc", "Pt"], "cartesian_positions_angstrom": [[-4.167, 2.191, -16.504], [-6.84, 0.361, -16.506], [-1.476, 4.071, -16.502], [-1.443, 1.272, -16.425], [-4.196, 5.008, -16.44], [-6.835, 3.188, -16.42], [-0.242, 5.266, -14.395], [-2.935, 2.89, -14.311], [-5.498, 1.458, -14.297], [-2.795, 5.798, -14.198], [-0.208, 2.284, -13.976], [-5.61, 4.304, -13.94], [-7.663, 4.182, -12.146], [-4.17, 1.942, -11.965], [-3.784, 4.614, -11.922], [-2.026, 1.471, -10.135], [-0.013, 5.637, -10.176], [-5.995, 1.441, -10.03], [-3.991, 5.706, -9.67], [-1.938, 2.784, -8.063], [-6.069, 2.83, -8.018], [-0.009, 4.293, -8.08], [-3.994, 4.144, -7.911], [-6.011, 1.417, -6.011], [-2.004, 1.417, -6.011], [-4.007, 0.0, -6.011], [0.0, 0.0, -6.011], [-4.007, 4.25, -4.007], [0.0, 4.25, -4.007], [-2.004, 2.834, -4.007], [-6.011, 2.834, -4.007], [-2.004, 1.417, -2.004], [-6.011, 1.417, -2.004], [0.0, 0.0, -2.004], [-4.007, 0.0, -2.004], [0.0, 4.25, 0.0], [-4.007, 4.25, 0.0], [-6.011, 2.834, 0.0], [-2.004, 2.834, 0.0], [-6.011, 1.417, 2.004], [-2.004, 1.417, 2.004], [-4.007, 0.0, 2.004], [0.0, 0.0, 2.004], [-4.007, 4.25, 4.007], [0.0, 4.25, 4.007], [-2.004, 2.834, 4.007], [-6.011, 2.834, 4.007], [-2.004, 1.417, 6.011], [-6.011, 1.417, 6.011], [0.0, 0.0, 6.011], [-4.007, 0.0, 6.011], [-4.002, 4.213, 7.966], [-7.997, 4.251, 8.008], [-1.976, 2.801, 8.048], [-6.012, 2.825, 8.079], [-3.957, 5.816, 9.766], [-0.057, 5.792, 9.901], [-2.016, 1.514, 10.065], [-6.001, 1.463, 10.177], [-4.125, 4.347, 11.843], [-0.296, 4.27, 11.936], [-5.051, 2.101, 12.759], [-2.264, 4.178, 13.683], [-7.709, 0.498, 13.698], [-2.354, 1.464, 13.607], [-7.253, 3.141, 13.93], [-5.129, 5.379, 13.894], [-6.197, 1.432, 15.941], [-0.774, 5.182, 16.042], [-3.556, 0.726, 15.96], [-0.82, 2.403, 16.053], [-6.095, 4.25, 16.093], [-3.363, 3.618, 16.233], [-4.79, 2.5, 18.357], [-4.791, 5.437, 18.383], [-2.129, 4.393, 18.414], [-2.125, 1.524, 18.373], [-7.432, 0.541, 18.319], [-7.463, 3.335, 18.384], [-3.432, 0.531, 20.72], [-3.422, 3.308, 20.707], [-0.761, 2.459, 20.701], [-0.739, 5.305, 20.656], [-6.087, 4.352, 20.676], [-6.118, 1.532, 20.669]]}}], "notes_on_the_results": {"notes": ["in cells 1 and 2 the two interfaces together are rich in the semiconductor's anions, as the search could choose among a face's endings and add atoms; a real contact with fewer to draw on could have another barrier", "a negative interface energy may mean that the two crystals gain by reacting, or may come from where a free chemical potential was put in its range. The barrier is that of the arrangements found, and another search could give a different one", "the search could add or remove atoms at the chemical potentials given, as if from a reservoir, and the interface energy includes what that gained; had the two crystals been their only source, with pure elements left over, the same cells would give 1.21 J/m², or less if those elements reacted in turn", "the calculated gap is 0.2 to 0.4 eV narrower than the measured one"]}, "run_times": ["structure search with the learned potential PET-MAD, 2 runs (85 to 127 atoms): 524 to 569 s each on 16 vCPUs (AMD EPYC).", "r²SCAN relaxation in our DFT code, 2 runs (85 to 127 atoms): 145 to 162 s each on 16 vCPUs (AMD EPYC).", "r²SCAN single point in our DFT code (127 atoms): 934 s on 16 vCPUs (AMD EPYC).", "r²SCAN single point in our DFT code (85 atoms): 160 s on 16 vCPUs (AMD EPYC)."]}